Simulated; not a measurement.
{"formula": "Cs4Fe2O5", "space_group": "C2/c", "property": "infrared spectrum", "method": {"name": "r²SCAN+U (U = 2.5 eV on Fe), from the harmonic vibrations at Γ and the Born charges, with those charges from Berry phases, and with the electronic permittivity in HSE06", "program": "dft", "known_error": "In our tests of r²SCAN on 200 measured infrared and Raman lines of 41 crystals, half of the frequencies were within 1.6% and nine in ten within 7%, soft ones worst, but no intensity was compared with a measurement; none of those tests was on a magnet."}, "notes": ["In our tests HSE06's electronic permittivity was 5% below the measured one in MnO, and 7 to 25% below PBEsol+U's in four oxides.", "By symmetry, the optical modes are 14Ag + 16Bg, seen in Raman spectra alone; and 16Au + 17Bu, seen in infrared spectra alone.", "Only a few kinds of bond are examined in naming a mode's motion, so it may also stretch others.", "The lines are at their harmonic, transverse frequencies. Stability away from Γ wasn't calculated. Intensities are areas, averaged over directions and for a mole of the formula as it's written. A relative one has the largest as 100, and is null where symmetry forbids the line. Brackets give the direction of the field that is absorbed. Only the main shares of the kinetic energy are given.", "The remaining notes are on the crystal's structure and ground state.", "In our tests on oxides, the gap in r²SCAN with a U missed measured ones by 0.5 eV on average, and was about as often too wide as too narrow.", "r²SCAN+U can choose the wrong magnetic order, or give one to a crystal that really has none."], "caution": "Some of these results are doubtful; see the notes after them.", "structure": {"cell": {"a": 7.454, "b": 18.169, "c": 7.689, "beta": 107.13}, "sites": [["Cs", "4e", 0, 0.0183, 0.25], ["Cs", "4e", 0, 0.4661, 0.25], ["Cs", "8f", 0.1542, 0.3214, 0.614], ["Fe", "8f", 0.1487, 0.1585, 0.9006], ["O", "4c", 0.25, 0.25, 0], ["O", "8f", 0.1204, 0.1526, 0.6422], ["O", "8f", 0.2224, 0.4186, 0.9682]], "relaxed_in": "r²SCAN+U (U = 2.5 eV on Fe)", "starting_structure": "a calculated one from the Materials Project"}, "values": {"infrared_active_lines": 33, "strongest_line_cm-1": 628, "its_intensity_km_per_mol": 1245, "total_intensity_km_per_mol": 5097, "highest_polar_longitudinal_frequency_cm-1": 735, "lines": [{"frequency_cm-1": 13, "symmetry": "Bu (⊥ b)", "relative_intensity": 0, "raman_active": false, "kinetic_energy": "Cs 94%"}, {"frequency_cm-1": 33, "symmetry": "Bu (⊥ b)", "relative_intensity": 0, "raman_active": false, "kinetic_energy": "Cs 98%"}, {"frequency_cm-1": 37, "symmetry": "Bg", "relative_intensity": null, "raman_active": true, "kinetic_energy": "Cs 100%"}, {"frequency_cm-1": 44, "symmetry": "Au (∥ b)", "relative_intensity": 0, "raman_active": false, "kinetic_energy": "Cs 75%"}, {"frequency_cm-1": 49, "symmetry": "Ag", "relative_intensity": null, "raman_active": true, "kinetic_energy": "Cs 100%"}, {"frequency_cm-1": 56, "symmetry": "Bg", "relative_intensity": null, "raman_active": true, "kinetic_energy": "Cs 99%"}, {"frequency_cm-1": 57, "symmetry": "Bu (⊥ b)", "relative_intensity": 2, "raman_active": false, "kinetic_energy": "Cs 92%"}, {"frequency_cm-1": 62, "symmetry": "Ag", "relative_intensity": null, "raman_active": true, "kinetic_energy": "Cs 99%"}, {"frequency_cm-1": 62, "symmetry": "Bg", "relative_intensity": null, "raman_active": true, "kinetic_energy": "Cs 72%, O 16%"}, {"frequency_cm-1": 65, "symmetry": "Au (∥ b)", "relative_intensity": 0, "raman_active": false, "kinetic_energy": "Cs 76%"}, {"frequency_cm-1": 65, "symmetry": "Bg", "relative_intensity": null, "raman_active": true, "kinetic_energy": "Cs 97%"}, {"frequency_cm-1": 68, "symmetry": "Bu (⊥ b)", "relative_intensity": 2, "raman_active": false, "kinetic_energy": "Cs 90%"}, {"frequency_cm-1": 69, "symmetry": "Bg", "relative_intensity": null, "raman_active": true, "kinetic_energy": "Cs 82%"}, {"frequency_cm-1": 75, "symmetry": "Ag", "relative_intensity": null, "raman_active": true, "kinetic_energy": "Cs 98%"}, {"frequency_cm-1": 79, "symmetry": "Bg", "relative_intensity": null, "raman_active": true, "kinetic_energy": "Cs 96%"}, {"frequency_cm-1": 80, "symmetry": "Au (∥ b)", "relative_intensity": 0, "raman_active": false, "kinetic_energy": "Cs 91%"}, {"frequency_cm-1": 81, "symmetry": "Bu (⊥ b)", "relative_intensity": 2, "raman_active": false, "kinetic_energy": "Cs 77%, O 16%"}, {"frequency_cm-1": 87, "symmetry": "Ag", "relative_intensity": null, "raman_active": true, "kinetic_energy": "Cs 99%"}, {"frequency_cm-1": 89, "symmetry": "Bu (⊥ b)", "relative_intensity": 2, "raman_active": false, "kinetic_energy": "O 59%, Cs 21%, Fe 20%"}, {"frequency_cm-1": 90, "symmetry": "Bg", "relative_intensity": null, "raman_active": true, "kinetic_energy": "Cs 94%"}, {"frequency_cm-1": 93, "symmetry": "Au (∥ b)", "relative_intensity": 0, "raman_active": false, "kinetic_energy": "Cs 51%, O 32%, Fe 17%"}, {"frequency_cm-1": 96, "symmetry": "Bu (⊥ b)", "relative_intensity": 12, "raman_active": false, "kinetic_energy": "O 41%, Fe 36%, Cs 23%"}, {"frequency_cm-1": 102, "symmetry": "Bg", "relative_intensity": null, "raman_active": true, "kinetic_energy": "Cs 47%, O 36%, Fe 17%"}, {"frequency_cm-1": 102, "symmetry": "Au (∥ b)", "relative_intensity": 8, "raman_active": false, "kinetic_energy": "Cs 57%, O 25%, Fe 18%"}, {"frequency_cm-1": 111, "symmetry": "Au (∥ b)", "relative_intensity": 7, "raman_active": false, "kinetic_energy": "Cs 70%, Fe 16%"}, {"frequency_cm-1": 111, "symmetry": "Bu (⊥ b)", "relative_intensity": 14, "raman_active": false, "kinetic_energy": "O 47%, Cs 36%, Fe 16%"}, {"frequency_cm-1": 114, "symmetry": "Ag", "relative_intensity": null, "raman_active": true, "kinetic_energy": "Cs 86%"}, {"frequency_cm-1": 119, "symmetry": "Ag", "relative_intensity": null, "raman_active": true, "kinetic_energy": "O 51%, Fe 33%, Cs 16%"}, {"frequency_cm-1": 120, "symmetry": "Bu (⊥ b)", "relative_intensity": 1, "raman_active": false, "kinetic_energy": "O 51%, Fe 29%, Cs 21%"}, {"frequency_cm-1": 128, "symmetry": "Bg", "relative_intensity": null, "raman_active": true, "kinetic_energy": "Fe 48%, O 42%"}, {"frequency_cm-1": 146, "symmetry": "Au (∥ b)", "relative_intensity": 5, "raman_active": false, "kinetic_energy": "O 95%"}, {"frequency_cm-1": 160, "symmetry": "Bg", "relative_intensity": null, "raman_active": true, "kinetic_energy": "O 68%, Fe 31%"}, {"frequency_cm-1": 160, "symmetry": "Ag", "relative_intensity": null, "raman_active": true, "kinetic_energy": "O 81%, Fe 17%"}, {"frequency_cm-1": 183, "symmetry": "Au (∥ b)", "relative_intensity": 0, "raman_active": false, "kinetic_energy": "O 98%"}, {"frequency_cm-1": 184, "symmetry": "Bg", "relative_intensity": null, "raman_active": true, "kinetic_energy": "O 80%, Fe 19%"}, {"frequency_cm-1": 201, "symmetry": "Bu (⊥ b)", "relative_intensity": 6, "raman_active": false, "kinetic_energy": "O 55%, Fe 44%"}, {"frequency_cm-1": 218, "symmetry": "Bu (⊥ b)", "relative_intensity": 5, "raman_active": false, "kinetic_energy": "O 89%"}, {"frequency_cm-1": 219, "symmetry": "Ag", "relative_intensity": null, "raman_active": true, "kinetic_energy": "O 64%, Fe 36%"}, {"frequency_cm-1": 222, "symmetry": "Au (∥ b)", "relative_intensity": 0, "raman_active": false, "kinetic_energy": "O 58%, Fe 41%"}, {"frequency_cm-1": 228, "symmetry": "Ag", "relative_intensity": null, "raman_active": true, "kinetic_energy": "O 55%, Fe 45%"}, {"frequency_cm-1": 235, "symmetry": "Bg", "relative_intensity": null, "raman_active": true, "kinetic_energy": "O 94%"}, {"frequency_cm-1": 247, "symmetry": "Au (∥ b)", "relative_intensity": 0, "raman_active": false, "kinetic_energy": "O 52%, Fe 47%"}, {"frequency_cm-1": 251, "symmetry": "Bu (⊥ b)", "relative_intensity": 4, "raman_active": false, "kinetic_energy": "O 93%"}, {"frequency_cm-1": 259, "symmetry": "Bu (⊥ b)", "relative_intensity": 16, "raman_active": false, "kinetic_energy": "O 90%"}, {"frequency_cm-1": 265, "symmetry": "Ag", "relative_intensity": null, "raman_active": true, "kinetic_energy": "Fe 51%, O 49%"}, {"frequency_cm-1": 290, "symmetry": "Bg", "relative_intensity": null, "raman_active": true, "kinetic_energy": "Fe 84%, O 16%"}, {"frequency_cm-1": 292, "symmetry": "Au (∥ b)", "relative_intensity": 18, "raman_active": false, "kinetic_energy": "O 70%, Fe 29%"}, {"frequency_cm-1": 313, "symmetry": "Au (∥ b)", "relative_intensity": 0, "raman_active": false, "kinetic_energy": "O 68%, Fe 31%"}, {"frequency_cm-1": 361, "symmetry": "Ag", "relative_intensity": null, "raman_active": true, "kinetic_energy": "Fe 65%, O 34%"}, {"frequency_cm-1": 406, "symmetry": "Ag", "relative_intensity": null, "raman_active": true, "kinetic_energy": "O 88%", "motion": "stretches Fe–O"}, {"frequency_cm-1": 407, "symmetry": "Au (∥ b)", "relative_intensity": 0, "raman_active": false, "kinetic_energy": "O 89%", "motion": "stretches Fe–O"}, {"frequency_cm-1": 469, "symmetry": "Bu (⊥ b)", "relative_intensity": 82, "raman_active": false, "kinetic_energy": "O 76%, Fe 24%", "motion": "stretches Fe–O"}, {"frequency_cm-1": 484, "symmetry": "Bu (⊥ b)", "relative_intensity": 56, "raman_active": false, "kinetic_energy": "O 74%, Fe 26%", "motion": "stretches Fe–O"}, {"frequency_cm-1": 491, "symmetry": "Bg", "relative_intensity": null, "raman_active": true, "kinetic_energy": "O 74%, Fe 25%", "motion": "stretches Fe–O"}, {"frequency_cm-1": 505, "symmetry": "Bg", "relative_intensity": null, "raman_active": true, "kinetic_energy": "O 73%, Fe 27%", "motion": "stretches Fe–O"}, {"frequency_cm-1": 551, "symmetry": "Au (∥ b)", "relative_intensity": 6, "raman_active": false, "kinetic_energy": "O 89%", "motion": "stretches Fe–O"}, {"frequency_cm-1": 560, "symmetry": "Ag", "relative_intensity": null, "raman_active": true, "kinetic_energy": "O 86%", "motion": "stretches Fe–O"}, {"frequency_cm-1": 609, "symmetry": "Bu (⊥ b)", "relative_intensity": 28, "raman_active": false, "kinetic_energy": "O 78%, Fe 22%", "motion": "stretches Fe–O"}, {"frequency_cm-1": 628, "symmetry": "Au (∥ b)", "relative_intensity": 100, "raman_active": false, "kinetic_energy": "O 75%, Fe 25%", "motion": "stretches Fe–O"}, {"frequency_cm-1": 628, "symmetry": "Bg", "relative_intensity": null, "raman_active": true, "kinetic_energy": "O 85%, Fe 15%", "motion": "stretches Fe–O"}, {"frequency_cm-1": 674, "symmetry": "Ag", "relative_intensity": null, "raman_active": true, "kinetic_energy": "O 82%, Fe 18%", "motion": "stretches Fe–O"}, {"frequency_cm-1": 690, "symmetry": "Bu (⊥ b)", "relative_intensity": 23, "raman_active": false, "kinetic_energy": "O 96%", "motion": "stretches Fe–O"}, {"frequency_cm-1": 726, "symmetry": "Au (∥ b)", "relative_intensity": 8, "raman_active": false, "kinetic_energy": "O 93%", "motion": "stretches Fe–O"}]}, "ground_state": {"method": "r²SCAN+U", "program": "dft", "energy_above_hull_meV_per_atom": 0, "magnetic_order": "antiferromagnetic"}, "notes_on_the_results": {"notes": ["The second strongest line, at 469 cm⁻¹, is 82% as strong as the strongest, so a small error could make them change places.", "The Born charges, as means over directions and each element's atoms, are 1.36 for Cs, 2.37 for Fe and −2.03 for O. A line's dipole needn't follow from the mean Born charges, since their principal values run from 1.39 to 3.14 for Fe and from −3.58 to −0.98 for O.", "The polar mode at 13 cm⁻¹ is so soft that a small error in the forces would move it far.", "The lowest vibration at Γ, at 13 cm⁻¹, is too near zero to tell whether the crystal would distort.", "The remaining notes are on the crystal's structure and ground state.", "An estimate puts this formula's other structure higher. It rests on a stored DFT result in the DFT code's r²SCAN+U+rVV10, shifted by a fit to the scale of the DFT code's r²SCAN+U. Only the shift depends on a structure that a learned potential relaxed."]}, "run_times": {"this_property": ["r²SCAN+U finite-difference Γ-point phonons with their ground state (22 atoms, 36 k-points, spin-polarised): 27 min on 16 vCPUs (Intel Xeon).", "r²SCAN+U single point with Berry-phase polarisation, 34 runs (22 atoms, 4×4×4 k-mesh, spin-polarised): 32 s to 1.8 min each on 16 vCPUs, summing to 35 min.", "HSE06 single point (22 atoms, 12 k-points, spin-polarised): 48 s on 16 vCPUs (AMD EPYC).", "HSE06 DFPT permittivity and Born charges with their ground state (22 atoms, 12 k-points, further k-points of its own for the field's response, spin-polarised): 9.9 min on 32 vCPUs (Intel Xeon).", "Together these used 22 vCPU-hours."]}}